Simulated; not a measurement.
{"formula": "C11H16BrClNOPt", "space_group": "P-1", "property": "spin–orbit splittings at the band edges", "method": {"name": "r²SCAN with spin–orbit coupling", "program": "dft", "known_error": "In our tests on 11 semiconductors with no atom heavier than tellurium, r²SCAN's split-off energies were typically 5% under the measured ones (in Carrier and Wei, arXiv:cond-mat/0403409), while its gaps are usually too narrow, and its spin splittings have had only one test against measurement (Sakano et al., arXiv:1205.3005)."}, "notes": ["The bands, and so the gap, were made self-consistent with spin–orbit coupling, with no atom moved.", "The crystal has an inversion, which with time reversal keeps every level twofold, so no band's spins are split.", "Coordinates of k are in the reciprocal axes of the conventional cell.", "The remaining notes are on the crystal's structure and ground state.", "In a crystal of molecules, the gap in r²SCAN+rVV10 was typically 35 to 45% narrower than by G₀W₀ in our tests.", "With spin–orbit coupling a gap in r²SCAN+rVV10 is usually too narrow, so it needn't be nearer the real one than the gap without."], "structure": {"cell": {"a": 8.252, "b": 8.35, "c": 10.678, "alpha": 102.68, "beta": 92.36, "gamma": 114.28}, "sites": [["N", "2i", 0.2192, 0.0844, 0.343], ["H", "2i", 0.0439, 0.7091, 0.5598], ["H", "2i", 0.0679, 0.7101, 0.7966], ["H", "2i", 0.1027, 0.1556, 0.062], ["H", "2i", 0.1437, 0.1599, 0.5204], ["H", "2i", 0.1345, 0.517, 0.9196], ["H", "2i", 0.1524, 0.224, 0.8659], ["H", "2i", 0.1851, 0.4761, 0.0682], ["H", "2i", 0.2342, 0.5739, 0.5288], ["H", "2i", 0.2783, 0.4198, 0.721], ["H", "2i", 0.3068, 0.1225, 0.6783], ["H", "2i", 0.3387, 0.769, 0.6634], ["H", "2i", 0.3563, 0.6295, 1.0038], ["H", "2i", 0.3624, 0.3175, 0.9648], ["H", "2i", 0.4447, 0.623, 0.6119], ["H", "2i", 0.4903, 0.5284, 0.819], ["H", "2i", 0.4752, 0.7581, 0.2293], ["Pt", "2i", 0.3514, 0.9473, 0.4251], ["C", "2i", 0.0117, 0.2318, 0.2428], ["C", "2i", 0.0244, 0.2333, 0.3731], ["C", "2i", 0.1057, 0.1576, 0.1636], ["C", "2i", 0.1293, 0.1598, 0.4192], ["C", "2i", 0.207, 0.086, 0.2184], ["C", "2i", 0.2355, 0.5004, 0.9779], ["C", "2i", 0.2774, 0.3487, 0.9016], ["C", "2i", 0.3624, 0.6848, 0.5795], ["C", "2i", 0.3694, 0.399, 0.7861], ["C", "2i", 0.4224, 0.2563, 0.712], ["C", "2i", 0.4546, 0.7936, 0.4872], ["O", "2i", 0.4959, 0.3155, 0.6015], ["Br", "2i", 0.3343, 0.9844, 0.1095], ["Cl", "2i", 0.0947, 0.6796, 0.3138]], "relaxed_in": "r²SCAN+rVV10", "starting_structure": "a measured one from the Crystallography Open Database"}, "values": {"r²SCAN_gap_without_the_coupling_eV": 2.6, "r²SCAN_gap_with_the_coupling_eV": 2.41, "valence_top_at": "zone-boundary point k = (0.5, −0.5, 0.5)", "conduction_bottom_at": "zone-boundary point k = (0, 0.5, −0.5)", "valence_spin_splitting_meV": 0, "valence_spin_splitting_coefficient_α_eV_Å": 0, "conduction_spin_splitting_meV": 0, "conduction_spin_splitting_coefficient_α_eV_Å": 0}, "ground_state": {"method": "r²SCAN+rVV10", "program": "dft", "energy_above_hull_meV_per_atom": 197, "magnetic_order": "none"}, "notes_on_the_results": {"notes": ["Without the coupling, neither edge is a threefold level that lies clear of the other bands, so no split-off energy is given."]}, "run_times": {"this_property": ["r²SCAN single point, 2 runs (64 atoms): 12 s (60 k-points) and 18 s (18 k-points) on 16 vCPUs.", "r²SCAN single point with band energies, 3 runs (64 atoms, 18 k-points): from 19 s (bands at 30 k-points) to 71 s (bands at 98 k-points) on 16 vCPUs, summing to 2.0 min.", "r²SCAN+SOC single point with band energies (64 atoms, 18 k-points, with a search for the band edges over many further k-points): 34 s on 16 vCPUs (Intel Xeon).", "Together these used 49 vCPU-minutes."]}}